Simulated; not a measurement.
{"formula": "Tl2Co3F8", "space_group": "C2/m", "property": "band gap", "method": {"name": "HSE06, without phonons or spin–orbit coupling, but for the values that name the coupling", "program": "dft", "known_error": "In our tests on 44 magnetic insulators of 3d metals, HSE06 missed the measured gap, mostly an edge of absorption, by 0.7 eV on average, and was usually too wide."}, "notes": ["The least direct gap is taken within one spin.", "HSE06's band edges were sought on its k-mesh, at points where the ground state's bands lie at or near their edges, and where its own levels pointed to a narrower gap. So a place that symmetry doesn't fix is usually taken from those bands, and is only rough.", "Excitations within a partly filled d shell can absorb light far below this gap.", "That is with the moments along c, and is only an estimate, since a magnet's band edges may be other states in the two methods.", "Coordinates of k are in the reciprocal axes of the conventional cell.", "The remaining notes are on the crystal's structure and ground state.", "r²SCAN+U+rVV10 can choose the wrong magnetic order, or give one to a crystal that really has none."], "caution": "The crystal's structure or ground state is in some doubt; see the notes after the results.", "values": {"band_gap_eV": 4.2, "gap_type": "indirect", "valence_top_at": "zone-boundary point k = (1, 0, −0.5)", "conduction_bottom_at": "near k = (0.39, 0.42, −0.54)", "least_direct_gap_eV": 4.38, "least_direct_gap_at": "near k = (0.63, 0.41, −0.53)", "band_gap_with_spin_orbit_eV": 4.07, "sizes_of_the_largest_moments_within_atomic_spheres_μB": {"Co": 2.65}}, "structure": {"cell": {"a": 13.104, "b": 6.248, "c": 5.404, "beta": 108.46}, "sites": [["Tl", "4i", 0.2851, 0, 0.8302], ["Co", "2a", 0, 0, 0], ["Co", "4h", 0, 0.2548, 0.5], ["F", "4i", 0.0833, 0, 0.4005], ["F", "4i", 0.4057, 0, 0.5446], ["F", "8j", 0.0831, 0.2294, 0.884]], "relaxed_in": "r²SCAN+U+rVV10 (U = 2.3 eV on Co)", "starting_structure": "a calculated one from the Alexandria database"}, "ground_state": {"method": "r²SCAN+U+rVV10", "program": "dft", "energy_above_hull_meV_per_atom": 62, "band_gap_eV": 3.35, "band_gap_with_spin_orbit_eV": 3.22, "magnetic_order": "ferromagnetic", "kind_of_order_is_decided_in_this_method": false}, "notes_on_the_results": {"notes": ["Both edges belong to the minority spin.", "The gap with spin–orbit coupling is HSE06's, less the 0.13 eV that the coupling takes from the gap in r²SCAN+U+rVV10 on this structure.", "The remaining notes are on the crystal's structure and ground state.", "The magnetic order is undecided, since the lowest states are too close to rank with confidence.", "The gap depends on the order: in r²SCAN+U+rVV10 and on the same k-points, another state, with opposed spins and no net moment, has a gap that is 0.15 eV wider."]}, "run_times": {"this_property": ["HSE06 single point with band energies (13 atoms, 30 k-points, bands at 6 k-points, spin-polarised): 31 s on 16 vCPUs (AMD EPYC)."]}}